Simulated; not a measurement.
{"material": "amorphous Ga₀.₆Al₀.₄O₁.₀₉N₀.₂₇ on Si", "family": "amorphous insulators on silicon, germanium and other cubic channels", "design": {"channel": "Si", "host": "Ga", "guest": "Al", "share": 0.4, "nitrogen": 0.2}, "what": "one periodic stack of amorphous Ga₀.₆Al₀.₄O₁.₀₉N₀.₂₇ and Si(001), with two interfaces", "formula": "Al24Ga36N20O76Si88", "method": "A stack is periodic, with two abrupt interfaces on Si(001), and has no native oxide, interlayer, hydrogen or fixed charge. The insulator has just enough extra anions to take the electrons of the faces' cut bonds. The insulator was melted and quenched between the faces by the learned potential PET-MAD, with every mass set to 25 u, under restraints that keep the channel whole, its back bonds free of anions, the anions apart and the film unpolarised. Then r²SCAN relaxed it for up to about eight steps at one k-point, with the channel's inner planes held, and lined up the two sides by the potentials at their atoms. The insulator's edges are medians over 6 cells of the glass alone, which PET-MAD quenched and r²SCAN relaxed. They are from PBE0 with 1/ε∞ of exact exchange, in one snapshot of PET-MAD's zero-point and 300 K vibrations. The channel's edges are HSE06's at r²SCAN's lattice, with the valence edge raised as spin–orbit coupling raises r²SCAN's. The code is our DFT code, but for the channel's lattice and spin–orbit shift and the glass's ε∞, which are VASP's.", "check_against_measurements": {"summary": "This method failed its check, against internal photoemission from one group on 12 channels and photoemission from seven groups on silicon. Between channels, a change in the insulator's conduction edge over the channel's valence edge was 0.68 eV off (root mean square), where 0.5 was allowed and predicting no change gives 0.70. A change of insulator was 0.69 eV off for electrons, against 0.64, and 0.87 for holes, against 0.92. Without silica, both were about twice as far off as predicting no change. Against internal photoemission, the conduction edges of insulators other than silica lay 0.5 eV too low on silicon, on average, and 0.5 eV too high on germanium. Barriers for holes were 0.7 eV too high on average, and Al₂O₃'s and HfO₂'s on silicon 0.9 to 2.3 eV too high. Nine of the alloy channels weren't compared, SiGe among them. The channel's gap, which the barrier for electrons subtracts, is unchecked, as are the density, the permittivity and the bonds.", "properties": {}}, "caveats": ["The potential feels no long-range field, and it sets where the ions near the interface end up, and so the interface's dipole. Melting eight pairs again in r²SCAN moved their mean barriers by up to 0.7 eV, and the standard errors leave that out.", "A stack has a gap if r²SCAN gives it over 0.3 eV at its one k-point. The others are averaged in, and the mean is unsound if they are the majority.", "By our own rule, a cell is partly crystallised if its cations' strongest Bragg peak is over half a perfect crystal's. Glassy ones have 0.15 to 0.4 of it, and some lie between.", "The hybrid's gaps of these glasses can miss those of real films by about 2 eV either way. Silica's is 9.9 eV against a measured 8.9 (Afanas'ev and Stesmans, 2000)."], "this_stack": {"electron_barrier_ev": null, "hole_barrier_ev": null, "r2scan_gap_at_one_k_point_ev": 0.18}, "mean_of_all_stacks": {"electron_barrier_ev": null, "hole_barrier_ev": null, "percent_with_a_gap": 10.0}, "partly_crystallised": false, "strongest_bragg_peak_of_the_cations": 0.173, "mean_atom_of_the_channel_faces": {"bonds_to_insulator_anions": 1.875, "bonds_to_insulator_cations": 0.25, "bonds_along_the_face": 0.0, "share_with_under_four_bonds": 0.0}, "largest_force_left_ev_angstrom": 0.094, "quench_ps": 13.8, "structure_from_learned_potential": {"lattice_angstrom": [[10.88, 0.0, 0.0], [0.0, 10.88, 0.0], [0.0, 0.0, 31.659]], "sites_fractional": [["Si", 0.9717, 0.9664, 0.438], ["Si", 0.2747, 0.2782, 0.4281], ["Si", 0.0291, 0.5078, 0.4354], ["Si", 0.2313, 0.7271, 0.4321], ["Si", 0.5284, 0.0361, 0.4344], ["Si", 0.7394, 0.2433, 0.4216], ["Si", 0.4855, 0.4843, 0.435], ["Si", 0.7764, 0.7561, 0.4244], ["Si", 0.1316, 0.3806, 0.3854], ["Si", 0.3787, 0.1267, 0.3878], ["Si", 0.1208, 0.8729, 0.39], ["Si", 0.3797, 0.6268, 0.3896], ["Si", 0.6241, 0.3874, 0.3851], ["Si", 0.8839, 0.118, 0.3883], ["Si", 0.6259, 0.8781, 0.3893], ["Si", 0.8951, 0.6207, 0.385], ["Si", 0.0035, 0.2503, 0.3451], ["Si", 0.2492, 0.9994, 0.3464], ["Si", 0.0066, 0.7529, 0.3426], ["Si", 0.2551, 0.506, 0.3436], ["Si", 0.5012, 0.2525, 0.3437], ["Si", 0.7513, 0.0003, 0.3446], ["Si", 0.5014, 0.7534, 0.3456], ["Si", 0.7563, 0.5057, 0.3437], ["Si", 0.125, 0.125, 0.3007], ["Si", 0.375, 0.375, 0.3007], ["Si", 0.125, 0.625, 0.3007], ["Si", 0.375, 0.875, 0.3007], ["Si", 0.625, 0.125, 0.3007], ["Si", 0.875, 0.375, 0.3007], ["Si", 0.625, 0.625, 0.3007], ["Si", 0.875, 0.875, 0.3007], ["Si", 0.0, 0.0, 0.2577], ["Si", 0.25, 0.25, 0.2577], ["Si", 0.0, 0.5, 0.2577], ["Si", 0.25, 0.75, 0.2577], ["Si", 0.5, 0.0, 0.2577], ["Si", 0.75, 0.25, 0.2577], ["Si", 0.5, 0.5, 0.2577], ["Si", 0.75, 0.75, 0.2577], ["Si", 0.125, 0.375, 0.2148], ["Si", 0.375, 0.125, 0.2148], ["Si", 0.125, 0.875, 0.2148], ["Si", 0.375, 0.625, 0.2148], ["Si", 0.625, 0.375, 0.2148], ["Si", 0.875, 0.125, 0.2148], ["Si", 0.625, 0.875, 0.2148], ["Si", 0.875, 0.625, 0.2148], ["Si", 0.0, 0.25, 0.1718], ["Si", 0.25, 0.0, 0.1718], ["Si", 0.0, 0.75, 0.1718], ["Si", 0.25, 0.5, 0.1718], ["Si", 0.5, 0.25, 0.1718], ["Si", 0.75, 0.0, 0.1718], ["Si", 0.5, 0.75, 0.1718], ["Si", 0.75, 0.5, 0.1718], ["Si", 0.125, 0.125, 0.1289], ["Si", 0.375, 0.375, 0.1289], ["Si", 0.125, 0.625, 0.1289], ["Si", 0.375, 0.875, 0.1289], ["Si", 0.625, 0.125, 0.1289], ["Si", 0.875, 0.375, 0.1289], ["Si", 0.625, 0.625, 0.1289], ["Si", 0.875, 0.875, 0.1289], ["Si", 0.004, 0.9975, 0.0881], ["Si", 0.2469, 0.2517, 0.0814], ["Si", 0.9999, 0.4948, 0.0828], ["Si", 0.2524, 0.7483, 0.0858], ["Si", 0.4976, 0.0037, 0.0832], ["Si", 0.7494, 0.2514, 0.082], ["Si", 0.5043, 0.4948, 0.086], ["Si", 0.7504, 0.7483, 0.0888], ["Si", 0.1192, 0.3744, 0.0334], ["Si", 0.3733, 0.1265, 0.036], ["Si", 0.1205, 0.8694, 0.0446], ["Si", 0.3823, 0.6231, 0.0448], ["Si", 0.6193, 0.3775, 0.0369], ["Si", 0.886, 0.1192, 0.0442], ["Si", 0.6285, 0.8682, 0.0458], ["Si", 0.8637, 0.6224, 0.0448], ["Si", 0.0172, 0.2022, 0.9895], ["Si", 0.2273, 0.9983, 0.9977], ["Si", 0.9677, 0.7661, 0.0033], ["Si", 0.2672, 0.5069, 0.9963], ["Si", 0.4643, 0.2889, 0.9886], ["Si", 0.7766, 0.9719, 0.0052], ["Si", 0.5256, 0.7277, 0.0012], ["Si", 0.7249, 0.5319, 0.9946], ["Ga", 0.9162, 0.7093, 0.6983], ["O", 0.0284, 0.585, 0.6828], ["O", 0.3834, 0.3757, 0.4419], ["Ga", 0.6063, 0.8444, 0.5525], ["O", 0.9121, 0.9171, 0.8218], ["O", 0.6898, 0.0346, 0.8032], ["O", 0.8069, 0.0193, 0.6255], ["Ga", 0.422, 0.293, 0.5834], ["Ga", 0.9911, 0.2741, 0.5864], ["O", 0.8092, 0.4761, 0.9581], ["N", 0.5668, 0.2801, 0.5535], ["Ga", 0.7138, 0.3547, 0.5737], ["O", 0.6921, 0.3135, 0.8289], ["Ga", 0.5118, 0.9225, 0.7123], ["O", 0.8821, 0.8499, 0.67], ["Al", 0.4603, 0.9905, 0.8727], ["O", 0.4568, 0.4341, 0.8623], ["Ga", 0.3792, 0.6067, 0.8601], ["Al", 0.8742, 0.3009, 0.7304], ["O", 0.73, 0.6514, 0.4563], ["Ga", 0.8736, 0.7787, 0.7947], ["Al", 0.679, 0.1522, 0.8441], ["O", 0.5195, 0.74, 0.7177], ["Ga", 0.2462, 0.9843, 0.678], ["Ga", 0.5954, 0.1392, 0.5203], ["Ga", 0.2126, 0.1876, 0.5225], ["O", 0.0655, 0.8987, 0.5948], ["Ga", 0.1647, 0.4048, 0.8724], ["O", 0.058, 0.3456, 0.8312], ["O", 0.8958, 0.9617, 0.5435], ["O", 0.6847, 0.9574, 0.7125], ["N", 0.5049, 0.2499, 0.9393], ["O", 0.5789, 0.1855, 0.7516], ["Al", 0.7901, 0.1739, 0.6464], ["O", 0.2415, 0.7411, 0.7421], ["O", 0.9303, 0.6405, 0.8235], ["Ga", 0.2421, 0.1287, 0.8398], ["N", 0.6231, 0.6338, 0.9714], ["Ga", 0.82, 0.3266, 0.4849], ["O", 0.3074, 0.9897, 0.8613], ["O", 0.9097, 0.2255, 0.6788], ["Al", 0.054, 0.3945, 0.7787], ["Ga", 0.1687, 0.6756, 0.5094], ["O", 0.3594, 0.3955, 0.9813], ["O", 0.8715, 0.1736, 0.8438], ["O", 0.6504, 0.0065, 0.5597], ["O", 0.6858, 0.7525, 0.6327], ["Ga", 0.9216, 0.3908, 0.9287], ["Ga", 0.387, 0.6545, 0.7545], ["O", 0.544, 0.9041, 0.6504], ["Ga", 0.2267, 0.46, 0.5851], ["Ga", 0.0197, 0.9336, 0.6496], ["Al", 0.4839, 0.1775, 0.67], ["N", 0.5743, 0.4952, 0.7685], ["Ga", 0.6001, 0.1067, 0.9368], ["O", 0.7379, 0.3726, 0.7078], ["O", 0.4285, 0.6688, 0.8089], ["O", 0.2398, 0.6006, 0.9583], ["Ga", 0.9563, 0.0722, 0.7987], ["O", 0.2817, 0.7857, 0.4786], ["O", 0.9401, 0.6727, 0.6063], ["Ga", 0.8274, 0.5965, 0.8669], ["Ga", 0.7713, 0.6538, 0.5948], ["N", 0.8697, 0.1377, 0.751], ["Ga", 0.649, 0.6394, 0.7498], ["O", 0.463, 0.3255, 0.6937], ["Ga", 0.9629, 0.5121, 0.6287], ["N", 0.3925, 0.0555, 0.7025], ["Ga", 0.592, 0.4557, 0.8268], ["Al", 0.1248, 0.6284, 0.9195], ["Al", 0.1037, 0.6535, 0.8243], ["O", 0.2712, 0.2697, 0.878], ["O", 0.1991, 0.2276, 0.4668], ["O", 0.7702, 0.171, 0.5136], ["O", 0.6312, 0.1463, 0.4363], ["O", 0.4849, 0.9414, 0.771], ["O", 0.0691, 0.4684, 0.9188], ["O", 0.6417, 0.1697, 0.6643], ["O", 0.3006, 0.9116, 0.628], ["N", 0.2085, 0.5755, 0.8642], ["O", 0.862, 0.4332, 0.8749], ["Al", 0.9248, 0.8138, 0.9243], ["O", 0.0871, 0.063, 0.838], ["Al", 0.8653, 0.3335, 0.8306], ["O", 0.0396, 0.0094, 0.4794], ["N", 0.7801, 0.4902, 0.6189], ["O", 0.267, 0.9066, 0.9602], ["O", 0.6976, 0.0735, 0.9806], ["O", 0.4018, 0.6749, 0.6369], ["O", 0.6586, 0.5825, 0.8607], ["Al", 0.712, 0.0817, 0.7495], ["O", 0.1179, 0.5438, 0.7755], ["O", 0.0537, 0.7545, 0.8857], ["O", 0.568, 0.5488, 0.671], ["Al", 0.0571, 0.7459, 0.5791], ["N", 0.0656, 0.4174, 0.598], ["O", 0.4907, 0.9771, 0.9276], ["O", 0.1293, 0.1033, 0.9817], ["O", 0.887, 0.3947, 0.7785], ["N", 0.8613, 0.8597, 0.4531], ["O", 0.966, 0.9586, 0.9015], ["O", 0.7218, 0.1022, 0.896], ["O", 0.5116, 0.1516, 0.8594], ["Ga", 0.3617, 0.9386, 0.5133], ["O", 0.0161, 0.7525, 0.5249], ["Al", 0.0241, 0.1383, 0.7151], ["O", 0.1008, 0.0816, 0.667], ["O", 0.9602, 0.4275, 0.4711], ["Ga", 0.1628, 0.5992, 0.7209], ["Al", 0.6778, 0.5795, 0.5011], ["Ga", 0.8629, 0.8218, 0.5116], ["Al", 0.1185, 0.8556, 0.7518], ["Ga", 0.418, 0.1047, 0.7616], ["N", 0.7234, 0.7202, 0.5392], ["O", 0.535, 0.532, 0.4801], ["Ga", 0.5824, 0.351, 0.7355], ["N", 0.1381, 0.6116, 0.4547], ["O", 0.2808, 0.3216, 0.5479], ["N", 0.8697, 0.8703, 0.9795], ["N", 0.95, 0.2275, 0.9415], ["O", 0.1256, 0.8113, 0.8097], ["Ga", 0.3263, 0.7588, 0.5959], ["O", 0.4525, 0.7029, 0.904], ["Al", 0.5408, 0.7118, 0.659], ["O", 0.082, 0.0181, 0.7519], ["N", 0.3622, 0.4207, 0.6163], ["N", 0.8268, 0.2329, 0.5925], ["Ga", 0.8939, 0.1109, 0.9015], ["Al", 0.7185, 0.4973, 0.6734], ["O", 0.756, 0.4497, 0.5231], ["N", 0.497, 0.0199, 0.4866], ["O", 0.9747, 0.7655, 0.7482], ["O", 0.0145, 0.7028, 0.9584], ["Al", 0.727, 0.9085, 0.6575], ["O", 0.7962, 0.7262, 0.9034], ["O", 0.3213, 0.5367, 0.7143], ["Al", 0.4356, 0.2832, 0.8864], ["O", 0.0555, 0.2956, 0.7348], ["Al", 0.058, 0.9034, 0.8543], ["O", 0.7723, 0.6222, 0.7074], ["Al", 0.6066, 0.8922, 0.8053], ["Ga", 0.4094, 0.476, 0.6674], ["Ga", 0.6216, 0.6735, 0.9112], ["O", 0.1289, 0.8597, 0.6899], ["Al", 0.4397, 0.976, 0.6109], ["O", 0.4274, 0.1379, 0.6179], ["Al", 0.8002, 0.0775, 0.5652], ["N", 0.2045, 0.6542, 0.5685], ["Ga", 0.4164, 0.8345, 0.949], ["N", 0.4408, 0.8604, 0.5633], ["O", 0.5631, 0.881, 0.8557], ["Al", 0.0606, 0.0027, 0.5373], ["N", 0.2323, 0.021, 0.5345], ["O", 0.0493, 0.1687, 0.5474], ["O", 0.3116, 0.1887, 0.7917], ["O", 0.7053, 0.7691, 0.7838]]}, "structure_after_r2scan": {"lattice_angstrom": [[10.88, 0.0, 0.0], [0.0, 10.88, 0.0], [0.0, 0.0, 31.659]], "sites_fractional": [["Si", 0.9725, 0.9647, 0.4395], ["Si", 0.2716, 0.2771, 0.4302], ["Si", 0.0265, 0.511, 0.4367], ["Si", 0.2318, 0.7271, 0.4334], ["Si", 0.5249, 0.0372, 0.4363], ["Si", 0.7364, 0.2427, 0.4222], ["Si", 0.4827, 0.4824, 0.4355], ["Si", 0.776, 0.7543, 0.4244], ["Si", 0.1282, 0.3802, 0.386], ["Si", 0.3758, 0.1266, 0.3877], ["Si", 0.122, 0.8735, 0.3911], ["Si", 0.3787, 0.6261, 0.3902], ["Si", 0.6216, 0.3862, 0.3853], ["Si", 0.8831, 0.1177, 0.3896], ["Si", 0.6235, 0.8784, 0.3896], ["Si", 0.895, 0.6183, 0.384], ["Si", 0.0016, 0.2488, 0.3454], ["Si", 0.2482, 0.9987, 0.3463], ["Si", 0.0075, 0.7533, 0.3434], ["Si", 0.2536, 0.5049, 0.3445], ["Si", 0.5, 0.2521, 0.3441], ["Si", 0.7514, 0.0004, 0.3454], ["Si", 0.5006, 0.7522, 0.3458], ["Si", 0.7542, 0.5038, 0.3437], ["Si", 0.125, 0.125, 0.3007], ["Si", 0.375, 0.375, 0.3007], ["Si", 0.125, 0.625, 0.3007], ["Si", 0.375, 0.875, 0.3007], ["Si", 0.625, 0.125, 0.3007], ["Si", 0.875, 0.375, 0.3007], ["Si", 0.625, 0.625, 0.3007], ["Si", 0.875, 0.875, 0.3007], ["Si", 0.0, 0.0, 0.2577], ["Si", 0.25, 0.25, 0.2577], ["Si", 0.0, 0.5, 0.2577], ["Si", 0.25, 0.75, 0.2577], ["Si", 0.5, 0.0, 0.2577], ["Si", 0.75, 0.25, 0.2577], ["Si", 0.5, 0.5, 0.2577], ["Si", 0.75, 0.75, 0.2577], ["Si", 0.125, 0.375, 0.2148], ["Si", 0.375, 0.125, 0.2148], ["Si", 0.125, 0.875, 0.2148], ["Si", 0.375, 0.625, 0.2148], ["Si", 0.625, 0.375, 0.2148], ["Si", 0.875, 0.125, 0.2148], ["Si", 0.625, 0.875, 0.2148], ["Si", 0.875, 0.625, 0.2148], ["Si", 0.0, 0.25, 0.1718], ["Si", 0.25, 0.0, 0.1718], ["Si", 0.0, 0.75, 0.1718], ["Si", 0.25, 0.5, 0.1718], ["Si", 0.5, 0.25, 0.1718], ["Si", 0.75, 0.0, 0.1718], ["Si", 0.5, 0.75, 0.1718], ["Si", 0.75, 0.5, 0.1718], ["Si", 0.125, 0.125, 0.1289], ["Si", 0.375, 0.375, 0.1289], ["Si", 0.125, 0.625, 0.1289], ["Si", 0.375, 0.875, 0.1289], ["Si", 0.625, 0.125, 0.1289], ["Si", 0.875, 0.375, 0.1289], ["Si", 0.625, 0.625, 0.1289], ["Si", 0.875, 0.875, 0.1289], ["Si", 0.0014, 0.9988, 0.0879], ["Si", 0.2454, 0.2523, 0.0815], ["Si", 0.9985, 0.4956, 0.0831], ["Si", 0.2503, 0.7502, 0.0864], ["Si", 0.4959, 0.0056, 0.0836], ["Si", 0.7475, 0.2527, 0.0825], ["Si", 0.502, 0.4971, 0.0861], ["Si", 0.7502, 0.7494, 0.0889], ["Si", 0.1153, 0.3744, 0.034], ["Si", 0.3711, 0.1266, 0.0363], ["Si", 0.1186, 0.8702, 0.0452], ["Si", 0.3791, 0.6268, 0.0456], ["Si", 0.6175, 0.3781, 0.0377], ["Si", 0.8835, 0.1232, 0.0446], ["Si", 0.6234, 0.8669, 0.0472], ["Si", 0.8623, 0.6224, 0.0451], ["Si", 0.0145, 0.2034, 0.9896], ["Si", 0.2243, 0.9988, 0.9983], ["Si", 0.9652, 0.7686, 0.004], ["Si", 0.2623, 0.5092, 0.9982], ["Si", 0.4605, 0.2914, 0.9903], ["Si", 0.7708, 0.9742, 0.0065], ["Si", 0.5216, 0.73, 0.0014], ["Si", 0.7221, 0.532, 0.996], ["Ga", 0.8968, 0.7119, 0.6974], ["O", 0.0126, 0.5857, 0.684], ["O", 0.3794, 0.3749, 0.4434], ["Ga", 0.6115, 0.8317, 0.5641], ["O", 0.9001, 0.9216, 0.8213], ["O", 0.6771, 0.0409, 0.8058], ["O", 0.8399, 0.0351, 0.6387], ["Ga", 0.4137, 0.2919, 0.585], ["Ga", 0.9893, 0.2702, 0.5875], ["O", 0.8063, 0.4733, 0.9602], ["N", 0.5598, 0.2779, 0.5558], ["Ga", 0.7075, 0.3543, 0.5737], ["O", 0.6843, 0.3165, 0.8301], ["Ga", 0.4979, 0.9179, 0.7156], ["O", 0.8409, 0.8387, 0.6667], ["Al", 0.4516, 0.9959, 0.874], ["O", 0.4486, 0.4382, 0.8636], ["Ga", 0.3709, 0.6101, 0.8595], ["Al", 0.8647, 0.3091, 0.7315], ["O", 0.7256, 0.645, 0.4534], ["Ga", 0.8598, 0.7819, 0.7945], ["Al", 0.6715, 0.157, 0.8464], ["O", 0.5068, 0.7399, 0.7185], ["Ga", 0.2281, 0.9864, 0.676], ["Ga", 0.5859, 0.1354, 0.5234], ["Ga", 0.2057, 0.1777, 0.5239], ["O", 0.0549, 0.899, 0.5966], ["Ga", 0.1577, 0.4096, 0.8729], ["O", 0.0482, 0.3512, 0.8326], ["O", 0.8886, 0.9601, 0.544], ["O", 0.6696, 0.9597, 0.721], ["N", 0.499, 0.2547, 0.9407], ["O", 0.5628, 0.1875, 0.751], ["Al", 0.795, 0.1893, 0.6477], ["O", 0.2253, 0.7474, 0.739], ["O", 0.9198, 0.6453, 0.8238], ["Ga", 0.2316, 0.1316, 0.8415], ["N", 0.6193, 0.6329, 0.9729], ["Ga", 0.8132, 0.3341, 0.4839], ["O", 0.2977, 0.9946, 0.8643], ["O", 0.9093, 0.255, 0.679], ["Al", 0.0462, 0.4008, 0.7802], ["Ga", 0.1645, 0.6805, 0.5106], ["O", 0.357, 0.3989, 0.9848], ["O", 0.8627, 0.1772, 0.8441], ["O", 0.6531, 0.0042, 0.565], ["O", 0.6399, 0.7294, 0.6146], ["Ga", 0.9166, 0.3916, 0.9289], ["Ga", 0.3701, 0.6614, 0.7534], ["O", 0.5499, 0.9011, 0.6529], ["Ga", 0.2188, 0.4597, 0.5855], ["Ga", 0.987, 0.9432, 0.6492], ["Al", 0.4837, 0.1699, 0.672], ["N", 0.5636, 0.4957, 0.7699], ["Ga", 0.593, 0.1108, 0.9381], ["O", 0.7224, 0.3683, 0.7076], ["O", 0.4129, 0.6728, 0.8078], ["O", 0.2331, 0.6009, 0.9598], ["Ga", 0.9481, 0.0759, 0.7974], ["O", 0.2825, 0.7837, 0.48], ["O", 0.9319, 0.6661, 0.6061], ["Ga", 0.8197, 0.5992, 0.8675], ["Ga", 0.7662, 0.6402, 0.5911], ["N", 0.858, 0.1448, 0.7501], ["Ga", 0.6345, 0.6411, 0.7506], ["O", 0.4647, 0.3238, 0.6901], ["Ga", 0.9542, 0.5073, 0.6307], ["N", 0.3813, 0.0507, 0.703], ["Ga", 0.5834, 0.4573, 0.8277], ["Al", 0.1198, 0.6304, 0.9199], ["Al", 0.0934, 0.6598, 0.8251], ["O", 0.263, 0.2736, 0.8794], ["O", 0.1959, 0.2238, 0.4684], ["O", 0.7588, 0.1732, 0.512], ["O", 0.6277, 0.1457, 0.4357], ["O", 0.4693, 0.9427, 0.774], ["O", 0.0627, 0.4713, 0.9197], ["O", 0.6476, 0.1352, 0.665], ["O", 0.2971, 0.9111, 0.6297], ["N", 0.2001, 0.5807, 0.865], ["O", 0.8534, 0.4358, 0.876], ["Al", 0.9191, 0.8146, 0.9243], ["O", 0.0764, 0.0664, 0.8386], ["Al", 0.8573, 0.3373, 0.8314], ["O", 0.0377, 0.0047, 0.4818], ["N", 0.7728, 0.4834, 0.6201], ["O", 0.2621, 0.905, 0.9612], ["O", 0.6845, 0.0724, 0.9837], ["O", 0.3821, 0.6783, 0.6421], ["O", 0.6509, 0.584, 0.8617], ["Al", 0.6993, 0.091, 0.7532], ["O", 0.1082, 0.5506, 0.7764], ["O", 0.045, 0.7563, 0.8852], ["O", 0.557, 0.5518, 0.6721], ["Al", 0.0497, 0.7453, 0.5812], ["N", 0.0599, 0.4143, 0.6002], ["O", 0.4827, 0.9824, 0.929], ["O", 0.125, 0.1031, 0.983], ["O", 0.8785, 0.4001, 0.7794], ["N", 0.8614, 0.8563, 0.4527], ["O", 0.9565, 0.9597, 0.9018], ["O", 0.7162, 0.1086, 0.8982], ["O", 0.5043, 0.156, 0.8615], ["Ga", 0.3626, 0.9335, 0.516], ["O", 0.0156, 0.7607, 0.5263], ["Al", 0.0201, 0.1492, 0.7151], ["O", 0.0903, 0.0903, 0.6672], ["O", 0.9564, 0.4331, 0.4726], ["Ga", 0.1493, 0.6006, 0.7207], ["Al", 0.6745, 0.5834, 0.5001], ["Ga", 0.8573, 0.8196, 0.5118], ["Al", 0.1, 0.8599, 0.7497], ["Ga", 0.4022, 0.1033, 0.7618], ["N", 0.7255, 0.7176, 0.5365], ["O", 0.5313, 0.5314, 0.4806], ["Ga", 0.5679, 0.3544, 0.7364], ["N", 0.1336, 0.6159, 0.4553], ["O", 0.2705, 0.3122, 0.5505], ["N", 0.8652, 0.8732, 0.9816], ["N", 0.9454, 0.2282, 0.9421], ["O", 0.1122, 0.8157, 0.8085], ["Ga", 0.3205, 0.7576, 0.597], ["O", 0.4449, 0.7033, 0.9048], ["Al", 0.5306, 0.7127, 0.6572], ["O", 0.0701, 0.0239, 0.752], ["N", 0.3591, 0.4273, 0.6151], ["N", 0.8216, 0.2307, 0.5917], ["Ga", 0.889, 0.114, 0.901], ["Al", 0.7056, 0.4962, 0.6739], ["O", 0.7493, 0.4509, 0.5235], ["N", 0.4909, 0.0236, 0.4882], ["O", 0.9555, 0.7723, 0.747], ["O", 0.0115, 0.7083, 0.9588], ["Al", 0.714, 0.9583, 0.6662], ["O", 0.7891, 0.725, 0.9057], ["O", 0.3087, 0.5357, 0.7151], ["Al", 0.4276, 0.2873, 0.8877], ["O", 0.0521, 0.2988, 0.7381], ["Al", 0.0455, 0.9067, 0.8534], ["O", 0.7575, 0.6188, 0.7084], ["Al", 0.5954, 0.8961, 0.8066], ["Ga", 0.3986, 0.4813, 0.667], ["Ga", 0.6139, 0.672, 0.9122], ["O", 0.0999, 0.8668, 0.6884], ["Al", 0.4363, 0.9738, 0.6123], ["O", 0.4282, 0.1355, 0.6198], ["Al", 0.7983, 0.0858, 0.5585], ["N", 0.1974, 0.6543, 0.5698], ["Ga", 0.4124, 0.8361, 0.9486], ["N", 0.4408, 0.858, 0.5657], ["O", 0.5534, 0.8849, 0.8574], ["Al", 0.0572, 0.9915, 0.5404], ["N", 0.229, 0.0126, 0.5367], ["O", 0.0434, 0.1591, 0.55], ["O", 0.3011, 0.1901, 0.7932], ["O", 0.6906, 0.7698, 0.7856]]}, "definitions": "The barrier for holes is the channel's valence edge less the insulator's, and that for electrons is the insulator's conduction edge less the channel's. By our own rule, the glass's valence edge passes over one filled level for every 20 anions, which in oxides usually puts it 0.2 to 0.7 eV under the highest, and with nitrogen can put it further. Its conduction edge passes over up to as many empty levels that are spread over fewer than ten atoms.", "notes_on_the_results": {"why_null": "Most of this design's stacks have no gap, so charge can cross their interfaces and pin the line-up. The mean barriers are left null, as are those of each stack with no gap."}, "run_times": ["r²SCAN and HSE06 on the channel's crystal in our DFT code (8 atoms): 26 s on 16 vCPUs (Intel Xeon).", "melt, quench and vibrations of the glass with PET-MAD, 6 runs (130 atoms): 3,123 to 5,122 s each on 4 vCPUs (AMD EPYC).", "r²SCAN relaxation of the glass in our DFT code, 6 runs (130 atoms): 196 to 687 s each on 16 vCPUs (AMD EPYC).", "levels of the glass in our DFT code, once with HSE06 and twice with dielectric-dependent PBE0, 6 runs (130 atoms): 336 to 909 s each on 16 vCPUs (AMD EPYC, Intel Xeon).", "melt and quench of the insulator on the channel with PET-MAD, 10 runs (244 atoms): 573 to 1,745 s each on 16 vCPUs (AMD EPYC, Intel Xeon).", "r²SCAN relaxation of the stack in our DFT code, 10 runs (244 atoms): 119 to 172 s each on 16 vCPUs (AMD EPYC, Intel Xeon)."]}